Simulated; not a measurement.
{"material": "amorphous SiO₂/largely crystalline HfO₂ with an oxide layer of 75% P and 25% Ti", "family": "dipole layers between amorphous silica and largely crystalline hafnia", "design": {"dopant": "P", "codopant": "Ti", "share": 25}, "added_cations_1e14_per_cm2": {"P": 5.44, "Ti": 1.81}, "method": "Learned potentials made this structure. NEP89 quenched the two films, and PET-MAD relaxed them, and then, with every mass set to 25 u, melted the middle of the stack at 5000 K, held it at 3200 K for 4.5 ps, cooled it to 1400 K in 9 ps and then to 100 K, and relaxed it. r²SCAN at 500 eV (PAW, Γ point, dipole correction) then relaxed it for up to 12 steps, towards 0.12 eV/Å. Atoms tagged 0 stayed where the potentials put them, and those tagged 2 moved as one body. The undoped stacks' and crystalline oxides' values were calculated beforehand in the DFT code, with the same PAW files. A threshold shift is the vacuum step of a blank, which is the same stack with a layer of HfO₂, less this stack's. Each film's order is measured by the strongest Bragg peak of its outermost 12 cations, which is 1 in a perfect crystal. With only that many atoms, even a glass has a sizeable peak by chance. They are mostly atoms that are held during the melt, so either film can be less ordered nearer the layer. A cell counts only if a chain of bonds to oxygen joins the silica to the hafnia. By our own rule, a bond is within 1.25 times the sum of two covalent radii, or 3.1 Å for Ag, Cd, Hg, Tl, Pb, Bi and Po. This test wasn't applied to the blank's cells, or to those of the check against measurements. In trials with P alone, no chain of bonds joined the silica to the hafnia in 3 of 16 cells. The shift of such a cell is that of two separate faces with the oxide between them, and not of a bonded gate stack.", "check_against_measurements": "This method missed its check: for six elements, differences between mean shifts were 0.32 V off, where 0.25 was allowed and predicting no change gives 0.44. That supports a large change's direction, and not its size. The other quantities are unchecked. No measured shift was compared for P. Measured with Ti alone, in other stacks: about +0.25 V for 1 nm of its oxide (Maeng et al., Applied Physics Letters 96, 082905, 2010).", "limits": "There is no silicon channel, gate metal or fixed charge, and the layer was put at the interface by hand. The potentials have no explicit long-range electrostatics. PET-MAD's energies favour large dipoles more than r²SCAN's do, so it probably exaggerates differences between layers. The slab's free faces can set its gap. The melt's height is fixed by an assumed volume for each oxide, which the added thickness mostly repeats.", "zero_of_the_shifts": "The blank only adds HfO₂ to HfO₂, which should shift nothing, yet its vacuum step lies 0.26 ± 0.05 V from that of the stack with no layer, for an unknown cause. So the zero of these shifts is unsure by about that much, and those from the blank were mostly more negative than the measured ones.", "threshold_shift_of_all_cells_V": {"mean": -0.419, "standard_error": 0.09, "cells": 112, "mean_from_the_stack_with_no_layer": -0.178}, "r2SCAN": {"vacuum_step_hafnia_less_silica_eV": -0.756, "slab_gap_eV": 2.638, "highest_filled_state_shares": {"O": 0.94, "Si": 0.0, "Hf": 0.06, "P": 0.0, "Ti": 0.0}, "lowest_empty_state_shares": {"O": 0.18, "Si": 0.0, "Hf": 0.0, "P": 0.02, "Ti": 0.8}, "threshold_shift_V": -0.21, "largest_force_left_eV_per_angstrom": 0.085, "dopants": {"P": {"effective_coordination_number": 3.97, "oxygen_bond_angstrom": 1.537, "share_of_its_oxygens_on_Si": 0.29, "share_of_its_oxygens_on_Hf": 0.5}, "Ti": {"effective_coordination_number": 4.66, "oxygen_bond_angstrom": 1.892, "share_of_its_oxygens_on_Si": 0.1, "share_of_its_oxygens_on_Hf": 0.3}}, "strongest_Bragg_peak_of_the_outermost": {"Hf": 1.0, "Si": 0.46}, "fewest_bonds_to_cut_to_part_the_films": 6, "Si_O_Si_bridges": 42, "oxygens_on_one_Si": 12, "O_O_bonds": 0}, "HSE06_on_that_structure": {"vacuum_step_hafnia_less_silica_eV": -0.803, "slab_gap_eV": 3.913}, "structure_from_the_learned_potentials": {"cell_angstrom": [10.5, 10.5, 30.0], "elements": "O Si Si Si O O O Si O O O O O O O Si O O Si Si O O Si O O Si O O Si O Si O Si O Si O O O Si O O O O O Si Si O O O Si O O O O Si O O Si O O O O O Si O Si O Si Si Si O O O O Hf O O O Hf Hf O Hf O Hf Hf O O Hf O O O O Hf O O O O Hf Hf O O O Hf O O Hf O O O O Hf O Hf Hf O O Hf Hf Hf O O O O O O O O O Hf O O Hf Hf Hf Hf O O O O Hf O O O O O O O O O P Ti O O P Ti P O O O P O O O P P O O O O O O", "tags": "000101011001010100111011011100010111100000010000100101010111101011000101121212111112222212121112122222221121222112121211212212111121221211222111111111111111111111111111111", "positions_angstrom": [[7.743, 0.365, 5.584], [9.655, 6.299, 8.203], [7.18, 1.645, 6.459], [9.152, 7.421, 11.084], [1.966, 5.513, 5.786], [2.684, 3.909, 9.78], [10.245, 7.582, 7.418], [2.408, 9.474, 10.384], [2.495, 2.762, 12.264], [6.762, 8.245, 5.389], [7.498, 1.3, 8.037], [9.341, 0.89, 10.102], [8.402, 5.485, 7.552], [3.555, 10.214, 11.388], [0.429, 5.288, 8.124], [9.65, 2.013, 14.87], [3.124, 0.401, 6.81], [3.268, 7.054, 7.548], [1.995, 2.14, 13.677], [1.77, 3.654, 11.116], [7.821, 6.794, 11.757], [9.973, 4.476, 5.832], [4.163, 7.112, 11.062], [5.412, 7.949, 11.664], [5.882, 6.712, 7.377], [0.763, 6.204, 12.914], [9.108, 9.006, 11.042], [7.052, 10.174, 10.155], [1.796, 0.036, 7.68], [5.55, 1.588, 6.26], [4.544, 6.226, 8.135], [1.149, 10.412, 10.829], [3.195, 3.532, 8.227], [9.222, 6.724, 9.655], [9.571, 4.962, 15.291], [9.138, 3.536, 14.735], [10.17, 5.763, 14.052], [1.057, 1.199, 8.575], [6.973, 10.341, 8.586], [4.412, 6.795, 5.25], [4.245, 4.676, 7.752], [9.366, 8.758, 5.398], [4.045, 2.17, 8.335], [3.942, 5.877, 12.151], [7.913, 9.271, 5.978], [8.308, 4.665, 6.155], [7.144, 5.593, 5.351], [2.264, 9.379, 8.726], [2.491, 3.042, 14.89], [2.872, 6.86, 5.97], [5.365, 10.351, 8.228], [4.67, 6.421, 9.716], [7.734, 9.245, 7.627], [2.788, 7.932, 10.796], [6.051, 6.814, 5.765], [0.553, 2.674, 10.662], [7.751, 3.126, 6.129], [8.406, 10.446, 11.017], [0.386, 1.802, 13.839], [2.683, 0.648, 13.622], [1.825, 7.146, 13.649], [1.903, 3.441, 7.215], [10.479, 7.142, 11.892], [0.908, 4.65, 6.692], [1.255, 4.96, 11.951], [6.64, 7.442, 12.614], [0.64, 10.018, 6.709], [0.274, 8.526, 6.218], [4.538, 0.976, 7.378], [0.411, 1.184, 10.059], [1.712, 7.989, 5.58], [8.052, 0.541, 12.43], [10.308, 1.738, 16.391], [2.231, 5.711, 22.929], [10.363, 9.281, 20.602], [10.204, 2.216, 22.722], [6.259, 10.33, 15.879], [2.232, 9.211, 22.932], [9.434, 2.617, 20.774], [4.731, 5.751, 20.633], [5.968, 4.928, 16.554], [8.08, 6.213, 20.311], [6.397, 7.041, 21.033], [3.697, 9.21, 24.329], [6.362, 0.467, 23.227], [7.477, 2.218, 22.93], [4.949, 5.716, 22.745], [6.362, 7.465, 23.228], [2.644, 4.665, 17.11], [4.992, 0.464, 24.702], [7.524, 2.146, 20.053], [7.808, 3.967, 24.746], [7.438, 0.14, 19.565], [2.85, 5.402, 20.316], [4.655, 6.594, 18.679], [7.474, 9.217, 22.932], [0.952, 3.237, 20.856], [3.697, 2.21, 24.329], [8.954, 2.215, 24.31], [10.246, 7.466, 24.677], [7.806, 0.468, 24.745], [10.203, 5.714, 22.722], [3.696, 5.71, 24.327], [4.949, 9.216, 22.746], [0.999, 7.614, 21.084], [5.356, 2.226, 20.413], [2.549, 7.46, 24.745], [9.049, 0.298, 20.69], [2.549, 3.96, 24.745], [4.993, 7.462, 24.702], [1.117, 0.46, 23.21], [7.165, 8.548, 13.612], [2.132, 1.886, 19.96], [1.117, 3.96, 23.207], [8.592, 0.496, 17.833], [2.549, 0.46, 24.75], [6.574, 1.522, 16.77], [8.954, 5.714, 24.31], [2.225, 7.092, 19.671], [3.709, 0.71, 20.639], [10.248, 3.962, 24.678], [8.86, 4.461, 20.761], [10.245, 0.465, 24.678], [4.993, 3.964, 24.703], [5.902, 4.111, 21.04], [4.95, 2.217, 22.746], [6.15, 0.284, 21.148], [8.224, 2.819, 17.27], [4.581, 9.455, 20.636], [1.125, 0.388, 21.054], [2.232, 2.209, 22.931], [6.908, 10.439, 13.988], [1.117, 7.461, 23.207], [8.953, 9.215, 24.31], [4.03, 3.995, 15.734], [7.476, 5.716, 22.93], [3.765, 7.678, 20.927], [8.906, 7.979, 20.066], [7.807, 7.465, 24.744], [6.362, 3.966, 23.228], [10.202, 9.215, 22.722], [7.556, 5.59, 18.451], [1.981, 9.383, 16.43], [3.762, 2.987, 19.578], [6.031, 6.202, 13.498], [6.722, 7.331, 16.929], [8.275, 1.167, 14.944], [4.175, 8.025, 16.216], [0.875, 9.021, 18.729], [2.035, 9.697, 17.92], [5.158, 8.0, 17.738], [5.043, 2.414, 16.071], [1.631, 6.768, 16.205], [3.774, 10.285, 12.949], [2.739, 7.9, 15.146], [9.353, 1.851, 17.618], [3.829, 5.981, 14.71], [5.936, 9.137, 19.107], [3.273, 8.95, 18.629], [7.088, 5.836, 16.996], [0.22, 4.717, 16.438], [3.659, 8.956, 13.667], [5.143, 0.425, 13.118], [1.392, 5.536, 17.066], [4.645, 5.52, 13.495], [0.95, 6.002, 18.435], [4.826, 4.047, 13.736], [2.067, 0.689, 18.218], [8.325, 5.714, 16.026], [5.855, 1.219, 18.573], [10.207, 2.21, 18.828]]}, "structure_after_r2SCAN": {"cell_angstrom": [10.5, 10.5, 30.0], "elements": "O Si Si Si O O O Si O O O O O O O Si O O Si Si O O Si O O Si O O Si O Si O Si O Si O O O Si O O O O O Si Si O O O Si O O O O Si O O Si O O O O O Si O Si O Si Si Si O O O O Hf O O O Hf Hf O Hf O Hf Hf O O Hf O O O O Hf O O O O Hf Hf O O O Hf O O Hf O O O O Hf O Hf Hf O O Hf Hf Hf O O O O O O O O O Hf O O Hf Hf Hf Hf O O O O Hf O O O O O O O O O P Ti O O P Ti P O O O P O O O P P O O O O O O", "tags": "000101011001010100111011011100010111100000010000100101010111101011000101121212111112222212121112122222221121222112121211212212111121221211222111111111111111111111111111111", "positions_angstrom": [[7.743, 0.365, 5.584], [9.655, 6.299, 8.203], [7.18, 1.645, 6.459], [9.212, 7.346, 11.117], [1.966, 5.513, 5.786], [2.698, 3.879, 9.774], [10.245, 7.582, 7.418], [2.458, 9.42, 10.382], [2.583, 2.615, 12.198], [6.762, 8.245, 5.389], [7.498, 1.3, 8.037], [9.395, 0.796, 10.074], [8.402, 5.485, 7.552], [3.659, 10.104, 11.357], [0.429, 5.288, 8.124], [9.803, 1.822, 14.808], [3.124, 0.401, 6.81], [3.268, 7.054, 7.548], [2.115, 1.953, 13.604], [1.828, 3.57, 11.12], [7.889, 6.671, 11.752], [9.973, 4.476, 5.832], [4.205, 7.05, 11.07], [5.483, 7.861, 11.645], [5.882, 6.712, 7.377], [0.881, 6.124, 12.916], [9.144, 8.931, 11.087], [7.093, 10.129, 10.145], [1.796, 0.036, 7.68], [5.55, 1.588, 6.26], [4.544, 6.226, 8.135], [1.226, 10.389, 10.841], [3.195, 3.532, 8.227], [9.265, 6.712, 9.66], [9.806, 4.752, 15.27], [9.332, 3.354, 14.681], [10.332, 5.634, 14.062], [1.057, 1.199, 8.575], [6.973, 10.341, 8.586], [4.412, 6.795, 5.25], [4.245, 4.676, 7.752], [9.366, 8.758, 5.398], [4.045, 2.17, 8.335], [4.043, 5.764, 12.11], [7.913, 9.271, 5.978], [8.308, 4.665, 6.155], [7.144, 5.593, 5.351], [2.264, 9.379, 8.726], [2.687, 2.813, 14.812], [2.872, 6.86, 5.97], [5.365, 10.351, 8.228], [4.697, 6.397, 9.703], [7.734, 9.245, 7.627], [2.821, 7.866, 10.791], [6.051, 6.814, 5.765], [0.573, 2.628, 10.686], [7.751, 3.126, 6.129], [8.455, 10.374, 11.004], [0.51, 1.621, 13.743], [2.762, 0.449, 13.566], [1.957, 7.064, 13.624], [1.903, 3.441, 7.215], [10.548, 7.037, 11.903], [0.908, 4.65, 6.692], [1.38, 4.877, 11.97], [6.706, 7.338, 12.59], [0.64, 10.018, 6.709], [0.274, 8.526, 6.218], [4.538, 0.976, 7.378], [0.452, 1.142, 10.074], [1.712, 7.989, 5.58], [8.128, 0.505, 12.406], [10.516, 1.492, 16.285], [2.642, 5.227, 22.888], [10.731, 8.786, 20.566], [10.615, 1.732, 22.682], [6.465, 10.109, 15.844], [2.643, 8.728, 22.891], [9.823, 2.108, 20.726], [5.116, 5.284, 20.606], [6.222, 4.635, 16.463], [8.436, 5.686, 20.3], [6.772, 6.585, 20.999], [4.108, 8.726, 24.288], [6.773, -0.017, 23.187], [7.888, 1.734, 22.889], [5.36, 5.232, 22.704], [6.773, 6.981, 23.187], [2.931, 4.4, 17.02], [5.403, -0.02, 24.661], [7.889, 1.672, 20.02], [8.219, 3.483, 24.705], [7.768, -0.295, 19.445], [3.227, 4.933, 20.309], [4.875, 6.209, 18.618], [7.885, 8.733, 22.892], [1.335, 2.776, 20.83], [4.108, 1.726, 24.289], [9.365, 1.731, 24.269], [10.658, 6.982, 24.636], [8.217, -0.016, 24.704], [10.614, 5.231, 22.682], [4.107, 5.226, 24.286], [5.36, 8.732, 22.705], [1.442, 7.173, 21.043], [5.76, 1.774, 20.428], [2.96, 6.976, 24.705], [9.413, -0.209, 20.533], [2.96, 3.476, 24.704], [5.404, 6.978, 24.662], [1.529, -0.023, 23.17], [7.274, 8.459, 13.546], [2.553, 1.44, 20.004], [1.528, 3.476, 23.167], [8.85, 0.178, 17.699], [2.96, -0.024, 24.71], [6.805, 1.276, 16.758], [9.365, 5.23, 24.269], [2.637, 6.602, 19.629], [4.102, 0.252, 20.675], [10.659, 3.478, 24.637], [9.243, 3.942, 20.72], [10.656, -0.019, 24.637], [5.404, 3.48, 24.663], [6.335, 3.666, 21.012], [5.361, 1.733, 22.706], [6.562, -0.202, 21.105], [8.477, 2.539, 17.283], [4.963, 8.995, 20.644], [1.487, -0.081, 21.024], [2.643, 1.725, 22.891], [7.007, 10.328, 13.949], [1.528, 6.978, 23.167], [9.364, 8.731, 24.269], [4.268, 3.719, 15.623], [7.887, 5.232, 22.89], [4.164, 7.207, 20.903], [9.346, 7.39, 20.078], [8.218, 6.981, 24.704], [6.773, 3.482, 23.188], [10.614, 8.731, 22.682], [7.758, 5.194, 18.44], [2.291, 9.103, 16.408], [4.167, 2.574, 19.639], [6.098, 6.12, 13.495], [6.971, 7.01, 16.949], [8.412, 1.012, 14.909], [4.452, 7.72, 16.134], [1.164, 8.671, 18.665], [2.346, 9.342, 17.916], [5.376, 7.642, 17.706], [5.25, 2.144, 16.043], [1.875, 6.525, 16.2], [3.898, 10.134, 12.919], [2.959, 7.687, 15.139], [9.602, 1.543, 17.55], [3.909, 5.744, 14.652], [6.248, 8.716, 19.059], [3.57, 8.559, 18.593], [7.328, 5.517, 16.987], [0.502, 4.446, 16.352], [3.843, 8.8, 13.63], [5.238, 0.33, 13.093], [1.666, 5.252, 17.005], [4.753, 5.365, 13.438], [1.253, 5.633, 18.407], [5.01, 3.892, 13.612], [2.435, 0.323, 18.24], [8.593, 5.462, 16.067], [6.163, 0.822, 18.549], [10.495, 1.83, 18.744]]}, "notes_on_the_results": {"note": "This is one small cell. Its step scatters from cell to cell by 0.6 to 1.2 V, depending on the layer, so only the mean of many is a prediction. A state's shares are as the DFT code divides it among the atoms, and another division would give other shares. In 32 of the 112 cells in the mean, cutting 3 bonds or fewer would part the two films. The other 80 have a mean shift of −0.44 ± 0.11 V."}, "run_times": ["melt and quench of 2 cells with the learned potential PET-MAD, 64 runs (171 atoms): 2,286 to 6,537 s each on 4 vCPUs (AMD EPYC, Intel Xeon).", "r²SCAN relaxation, 127 runs (171 atoms): 95 to 1,172 s each on 16 vCPUs (AMD EPYC, Intel Xeon).", "HSE06 single point, 3 runs (171 atoms): 509 to 821 s each on 16 vCPUs (AMD EPYC, Intel Xeon)."]}